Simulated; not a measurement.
{"property": "core-level binding energies and their shifts (XPS)", "surface": "bare monoclinic HfO₂(-111)", "species": "SF6 (sulfur hexafluoride), adsorbed whole. 1 of its F is bonded to 1 Hf of the surface.", "structure_from": "r²SCAN+rVV10 in our DFT code relaxed it, after a search with a learned potential. It's the lowest structure found in which the adsorbate stays whole, and its reactions, which may lead lower, weren't searched for. In that functional it lies at -0.45 eV from the clean slab and the free adsorbate.", "series": ["Core levels after adsorption of fluorinating gases on bare monoclinic HfO₂(-111), changing the gas", "Core levels after adsorption of compounds of S on bare monoclinic HfO₂(-111), changing the ligands", "Core levels after adsorption of the compounds MF6 on bare monoclinic HfO₂(-111), changing the central atom M", "Core levels after adsorption of SF6 on bare oxides, changing the oxide", "Core levels after adsorption of SF6 on monoclinic HfO₂(-111), changing how the surface is ended"], "slab": "The slab was cut from the bulk crystal, with 3 trilayers, of which the lowest is held. Its back is bare and relaxed. Here its cell has 72 O, 36 Hf, S and 6 F in all, on 1.31 nm², which makes 0.76 of the added species per nm².", "definition": "A binding energy is the energy that takes one electron out of that atom's core shell, with the other electrons relaxed and the nuclei held, as in the main line of an X-ray photoelectron spectrum (XPS). It counts from the clean face's vacuum level, with the substrate's own lines held where they are on the clean face, as spectra are aligned in practice. A measured spectrum counts from the sample's Fermi level, and so lies several eV lower, so it's the distances between the lines here, the substrate's included, that compare with one. A shift is this line less the other, so that a positive one is a higher binding energy. Its initial-state part is the change in the depth of the shell's Kohn–Sham level without a hole, and its final-state part is the rest, which is negative where the hole is better screened. Satellites, multiplets and vibrations are left out.", "method": "Plane-wave PAW DFT in VASP 6.6.1, in r²SCAN, HSE06 and PBEsol, all on that one structure, with a cutoff of 450 eV, real-space projectors, Gaussian smearing of 0.05 eV, the Γ point, and the Coulomb kernel cut off across the vacuum. The PAW files are O, Hf_sv_GW, S_GW and F. Each energy is the difference of two self-consistent total energies, with and without the hole (ΔSCF). The hole is spherical and has no spin, and the rest of the core is frozen. The runs have no spin. The electron leaves the slab. Our own classical correction turns the thin slab, with a hole in every cell, into a thick solid with one hole. It treats the hole as a charge in a layered dielectric (after Komsa and Pasquarello, Phys. Rev. Lett. 110, 095505, 2013), whose permittivity is the slab's own answer to a field in r²SCAN. With a hole the bands' fillings are held, with few or no empty bands, so VASP's warnings of too few bands and of their order are expected. The energy is minimised until a step gains under 3 meV, or for at most 16 steps (twice, if those still gain over 30), in PBEsol from the ground state's orbitals, and then in each other functional from the last one's. That aims at the state which grows out of the ground state, though where the hole pulls an empty level down, electrons can drift into it. Charges are Bader's, from critic2, and count the hole's own. They're only a rough guide to a shift, since a hole makes its atom's basin swell, and the border between two atoms of one element moves easily. So a species' gain of Bader electrons overstates what the hole draws from the slab, most of all where its atom is bonded to the surface. A bond here is a distance within about 0.4 Å of the sum of two covalent radii.", "scale": "The calculation gives only differences, so each functional is made to match one measured line of each element, which no shift depends on: F 1s at 694.31 eV in HF gas (as given by Beach, 1985); S 2p3/2 at 170.2 eV in H2S gas (as given by Jolly, 1980); Hf 4f7/2 at 14.2 eV from the Fermi level in hafnium (as given by the X-Ray Data Booklet), with HSE06 made to match r²SCAN on HfCl4 gas instead; O 1s at 539.9 eV in H2O gas (as given by Ozaki et al., 2016). ", "known_errors": "Our lab check was on OH, water and small molecules on oxides, half of them on TiO₂. r²SCAN missed 14 measured shifts between two lines of one element in one sample by 0.30 eV on average, or 11% of their mean size (HSE06 by 0.31 eV and PBEsol by 0.29 eV), and by 1.1 at most, and had the right sign in 14 of the 14 of 0.2 eV or more. It missed 4 distances between lines of unlike elements by 0.34 eV on average, or 0.16% (HSE06 by 0.26 eV and PBEsol by 0.53 eV), and by 0.5 at most. That met our own marks. It had no case like this one, with such a species on this sort of substrate, so these values' errors may be larger. A transition metal's own line in a compound is less sure: r²SCAN missed 6 measured shifts of Ti, Cr, Fe and Co between gases by 0.45 eV on average, or 18% (HSE06 by 0.30 eV). The scale of Hf is set in a metallic crystal, and carries over to other materials less well. On such scales r²SCAN's binding energies of gases were off from measurements by -0.1 to +0.1 eV for Sn, -1.2 to -0.3 eV for Ti, -1.1 to -0.3 eV for Cr, +0.3 to +0.4 eV for Fe and +0.2 to +0.9 eV for Co (at most 0.3%), and no other element was tested. A distance between such a line and another element's has that error too, and shifts between like compounds should be surer. On the molecules by which we chose the PAW files, r²SCAN's shifts differed on average from those of all-electron PySCF, whose whole core relaxes, by 0.03 eV for F (3%; 8 molecules; 0.01 eV in the final-state part alone), 0.29 eV for S (6%; 6 molecules; 0.05 eV in the final-state part alone), 0.04 eV for Hf (2%; 3 molecules; 0.25 eV in the final-state part alone) and 0.03 eV for O (2%; 8 molecules; 0.05 eV in the final-state part alone). In tests on a few insulators and semiconductors, a line moved by 0.03 eV on average and 0.16 at most with the holes twice as far apart, at the same coverage (21 holes, in PBEsol); by 0.03 eV on average and 0.10 at most with a thicker slab (9 holes, in PBEsol); by 0.01 eV on average and 0.08 at most with a finer k-mesh (15 holes, in PBEsol); by 0.03 eV on average and 0.13 at most with a cutoff of 600 eV and exact projectors (9 holes, in r²SCAN). Between our thin slabs of one compound, the distance of the substrate's own lines from each other varies by up to about 0.4 eV (0.7 in SrTiO₃). No shift of a surface species from a free molecule was checked against measurements, and such a one also has the error of the face's vacuum level. The lines are for this coverage, and include the field of the species in the other cells. In three PBEsol tests outside metals, a quarter of the coverage moved a line by 0.14 to 0.37 eV, or 14 to 27% of the species' change to the vacuum level. A line also depends on its structure: bonds 0.02 Å shorter moved one molecule's Hf 4f by 0.22 eV.", "substrate": {"about": "Its own lines are of a hole on one atom near the clean slab's middle, which is only 4 Å under its outermost atoms, moved by their initial-state shifts to the mean of that element's atoms there.", "binding_energy_eV": {"Hf 4f7/2": {"r²SCAN": 21.57, "HSE06": 21.54, "PBEsol": 21.24}, "O 1s": {"r²SCAN": 535.48, "HSE06": 535.48, "PBEsol": 535.65}}, "standard_deviation_of_those_atoms'_levels_in_r²SCAN_eV": {"Hf": 0.1, "O": 0.33}, "electronic_permittivity_in_the_slab's_middle_in_r²SCAN": 4.5, "change_of_the_vacuum_level_from_the_clean_face's_in_r²SCAN_eV": -0.34}, "lines": [{"line": "F 1s", "atom": "F1", "which_is": "F in SF6, bonded to S, and to Hf of the surface", "atoms_like_it_with_itself": 1, "bond_lengths_ang": {"S": [1.6], "surface Hf": [2.63]}, "height_over_the_clean_face's_outermost_heavy_atom_ang": 1.4, "doubt": "Its energy was slow to settle, probably as electrons drifted into a level that the hole pulls down. So every functional's value may include some or all of that transfer, and a measured line may be split, or lie higher. ", "binding_energy_eV": {"r²SCAN": 694.15, "HSE06": 694.21, "PBEsol": 693.97}, "shifts": [{"from": "free SF6's F bonded to S", "eV": {"r²SCAN": -0.73, "HSE06": -0.68, "PBEsol": -0.83}, "initial-state_part_in_r²SCAN_eV": 0.89, "final-state_part_in_r²SCAN_eV": -1.62}], "in_r²SCAN": {"bader_charge_without_and_with_the_hole_e": [-0.69, 0.02], "species'_gain_of_bader_electrons_with_the_hole": 0.15, "correction_for_the_hole's_images_already_included_eV": 2.65}}, {"line": "S 2p3/2", "atom": "S2", "which_is": "S in SF6, bonded to 6 F", "atoms_like_it_with_itself": 1, "bond_lengths_ang": {"F": [1.56, 1.56, 1.56, 1.56, 1.6, 1.6]}, "height_over_the_clean_face's_outermost_heavy_atom_ang": 2.5, "binding_energy_eV": {"r²SCAN": null, "HSE06": null, "PBEsol": null}}, {"line": "F 1s", "atom": "F3", "which_is": "F in SF6, bonded to S", "atoms_like_it_with_itself": 5, "bond_lengths_ang": {"S": [1.56]}, "height_over_the_clean_face's_outermost_heavy_atom_ang": 3.5, "doubt": "Its energy was slow to settle, probably as electrons drifted into a level that the hole pulls down. So every functional's value may include some or all of that transfer, and a measured line may be split, or lie higher. ", "binding_energy_eV": {"r²SCAN": 694.41, "HSE06": 694.58, "PBEsol": 694.32}, "shifts": [{"from": "free SF6's F bonded to S", "eV": {"r²SCAN": -0.47, "HSE06": -0.31, "PBEsol": -0.47}, "initial-state_part_in_r²SCAN_eV": 0.78, "final-state_part_in_r²SCAN_eV": -1.25}], "in_r²SCAN": {"bader_charge_without_and_with_the_hole_e": [-0.67, 0.05], "species'_gain_of_bader_electrons_with_the_hole": 0.26, "range_of_the_like_atoms'_initial-state_shifts_from_this_one_eV": [-0.05, 0.09], "correction_for_the_hole's_images_already_included_eV": 2.84}}, {"line": "Hf 4f7/2", "atom": "Hf4", "which_is": "surface Hf bonded to 6 O, and to F of the species", "atoms_like_it_with_itself": 1, "bond_lengths_ang": {"O": [2.01, 2.08, 2.09, 2.15, 2.22, 2.23], "species F": [2.63]}, "height_over_the_clean_face's_outermost_heavy_atom_ang": -1.2, "binding_energy_eV": {"r²SCAN": 21.85, "HSE06": 21.86, "PBEsol": 21.52}, "shifts": [{"from": "the substrate's own line", "eV": {"r²SCAN": 0.28, "HSE06": 0.32, "PBEsol": 0.28}, "initial-state_part_in_r²SCAN_eV": 0.2, "final-state_part_in_r²SCAN_eV": 0.08}], "in_r²SCAN": {"bader_charge_without_and_with_the_hole_e": [2.63, 2.77], "correction_for_the_hole's_images_already_included_eV": 2.19}}], "agreement_of_the_functionals": {"shifts_whose_sign_they_agree_on": 3, "shifts_whose_sign_they_disagree_on": 0, "their_mean_span": "0.12 eV, or 24% of the shifts' mean size"}, "clean_face's_top_atoms'_binding_energies_in_r²SCAN_eV": ["Hf bonded to 6 O, 1.4 Å deep: 21.67", "Hf bonded to 7 O, 1.4 Å deep: 21.33"], "structure": {"about": "In Å, with z along the outward normal. The atoms with lines are numbered, and the rest of the species and the slab's nearest atoms follow.", "cell_ang": [[11.87, 0.0, 0.0], [-4.945, 11.033, 0.0], [0.0, 0.0, 23.0]], "atoms": ["F1 0.00 0.00 0.00", "S2 0.98 -0.63 1.10", "F3 1.94 -1.25 2.17", "Hf4 -0.73 -0.19 -2.52", "F 1.54 0.80 1.39", "F -0.13 -0.43 2.18", "F 2.10 -0.83 -0.02", "F 0.42 -2.05 0.76", "O -0.69 -0.54 -4.50", "O -1.93 -1.74 -1.81", "O 1.28 0.39 -2.60", "O 0.50 -1.94 -2.33", "O -2.76 0.27 -3.30", "O -1.33 1.88 -1.92", "Hf 2.41 -1.40 -2.81", "O 4.29 -1.82 -1.92", "O 0.74 -4.48 -1.36", "Hf -2.43 0.34 -5.40", "Hf -3.78 -1.63 -2.79", "Hf -0.78 -3.61 -2.28", "O 1.39 2.84 -1.37", "Hf -3.19 2.27 -2.81"]}, "run_times": ["the ground state of a slab in VASP, in PBEsol and then r²SCAN and then HSE06, with its answer to a field (115 atoms): 2,764 s on 16 vCPUs (Intel Xeon).", "a core hole of a slab in VASP, in PBEsol and then r²SCAN and then HSE06, 4 runs (115 atoms): 1,856 to 3,078 s each on 16 vCPUs (AMD EPYC, Intel Xeon)."]}